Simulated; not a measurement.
{"material": "Im-3m Cr(110) on R-3m RbTbSe₂(10-14)", "family": "metals on semiconductors and insulators", "design": {"substrate": "RbTbSe2", "film": "Cr", "fit": 1}, "method": "One abrupt interface between two stoichiometric slabs in vacuum, at 0 K, with the film strained to the substrate. Indices are on the axes of each space group's standard setting. Each crystal was relaxed beforehand in r²SCAN+rVV10 in VASP. The learned potential PET-MAD ranked its faces and endings, and with D3 chose the arrangement, and but for magnetic metals and some other magnets set the film's thinning and inner displacements and each slab's far face, which DFT holds as they are. r²SCAN+rVV10 in our DFT code (PAW, 480 eV, dipole correction) relaxed up to 6 Å on each side of the interface, and the same atoms of each slab alone, for up to three pairs of endings. The values are those of the pair with the highest work of separation less the cost of its two cuts, which is the potential's less what the bare slabs gain in DFT. Band edges are those of the unstrained bulk crystals in HSE06, plus any spin–orbit shift from r²SCAN in VASP, lined up by the atoms' potentials in each slab's middle, and followed to the interface along any field there.", "check_against_measurements": {"summary": "The barriers were compared with published measurements on 249 pairs, whatever face was measured and with a pair's two barriers related by its measured gap, and were 0.45 eV off for electrons and 0.53 for holes (root mean square), with the largest misses on wide gaps. Their differences between two substrates under one metal beat predicting none, though for electrons only narrowly without the gaps of over 5 eV, but those between two metals on one substrate didn't: they were 0.44 eV off against 0.38, though 70% of those measured at 0.2 eV or more had the right sign. The works were compared with those of 62 pairs, mostly from liquid drops on ceramics or glass and then raised by 28% (the median by which the solid metals' calculated surface energies exceed their liquids' measured surface tensions), and were 0.76 J/m² too high on average, most of all on nitrides, SiC and diamond, and their differences were worse than predicting none (1.04 against 0.54 J/m²). The dipole is unchecked. Where two metals' barriers were calculated to differ by 0.65 eV or more, the measured difference was typically a third of that, so a ranking of metals is the calculation's, and may not hold in real contacts. The 25 electron barriers that were calculated at 0.6 eV or less, with 1.5 eV or more for holes, were 0.5 eV too low on average. About a fifth of the library was added after this comparison: most of its magnets, ordered alloys and semimetals, every crystal of over 24 atoms, and those with Pr, Nd or a noble gas. Eleven electron barriers with those metals, seven of them Cr's, were then 0.77 eV off, or 0.43 without Cr on BN, which was 2.2 eV too low. Three more were stopped unfinished.", "properties": {"electron barrier": {"bar": "missed, with an error in a change of substrate of 0.63 eV, against a bar of 0.40 and 1.31 for predicting no change", "least_change_taken_as_resolved": "0.65 eV"}, "hole barrier": {"bar": "missed, with an error in a change of substrate of 0.80 eV, against a bar of 0.40 and 1.71 for predicting no change", "least_change_taken_as_resolved": "0.8 eV"}}, "failed": {"a barrier's change between two metals on one substrate": "an error of 0.44 eV, against a bar of 0.40 and 0.38 for predicting no change", "work of separation": "an error in a change of 1.04 J/m², against a bar of 0.45 and 0.54 for predicting no change"}}, "known_limit": "Against measurements of liquid metals on crystals with a gap, this method's works of separation did worse than predicting no change. They are those of ideal, clean faces, and can be many times the measured ones, above all on diamond, SiC and nitrides. Where our DFT code holds a lanthanide's 4f shell in the core, it uses pslibrary's PAW files with an added f projector. That projector was set by agreement with VASP, so a repeat in VASP isn't wholly independent.", "warnings": ["r²SCAN makes chromium's moments several times too large, and its real order is a spin-density wave, so these values needn't be real chromium's.", "The 4f electrons of Tb are held in the core, as for a trivalent atom, by pslibrary's PAW files with an added f projector that was set by agreement with VASP.", "Chromium's calculated lattice constant is 2.3% over the measured one, so the strains aren't real chromium's.", "Nothing tests how far the two crystals would react in time, or whether this interface could be grown. Other faces, endings or oxygen contents can give very different values."], "substrate": {"formula": "RbTbSe2", "space_group": "R-3m", "lattice_lengths_A": [4.215, 4.215, 23.7], "face": "(10-14)", "cells_in_the_ending": 1, "outer_planes_before_relaxing": "RbTbSe, Se at 0.4 Å", "on_the_relaxed_bare_face": "each element's outermost atom lies at a depth of 0.0 Å for Rb, 0.0 Å for Se and 0.5 Å for Tb", "hse06_gap_eV": 2.54, "r2scan_rvv10_gap_without_spin_orbit_coupling_eV": 2.22, "spin_orbit_coupling_included": true, "bare_ionisation_energy_eV": 4.81, "bare_electron_affinity_eV": 2.27}, "film": {"formula": "Cr", "space_group": "Im-3m", "lattice_lengths_A": [2.951, 2.951, 2.951], "face": "(110)", "cells_in_the_ending": 1, "outer_planes_before_relaxing": "Cr₂, Cr₂ at 2.1 Å", "space_group_note": "The group is that without the spins. The cell was relaxed in a magnetic order of lower symmetry.", "note": "The lattice lengths are the unstrained crystal's, and the bare levels the strained film's.", "bare_work_function_eV": 4.6}, "fit": "3 cells of Cr(110) on 1 of RbTbSe₂(10-14), with [1-10] along [1-210], in 39.1 Å² and 60 atoms; the film is strained by +4.8% and +1.0% in the plane and −3.2% along its normal", "values": {"electron_barrier_eV": 0.42, "hole_barrier_eV": 2.12, "work_of_separation_J_per_m2": 1.34, "shortest_distance_across_A": 2.57, "interface_dipole_eV": 1.91}, "standard_errors": {}, "definitions": {"electron_barrier_eV": "The substrate's conduction edge less the Fermi level.", "hole_barrier_eV": "The Fermi level less the substrate's valence edge.", "work_of_separation_J_per_m2": "The energy to part the interface into two relaxed slabs, with the film still strained.", "shortest_distance_across_A": "The shortest distance between an atom of the substrate and one of the film.", "interface_dipole_eV": "How far joining raises the film's levels against the substrate's, from where a common vacuum level puts them."}, "search": ["the learned potential PET-MAD, with D3's dispersion, relaxed 32 placings, and has a work of separation of 1.39 J/m² for this one", "RbTbSe₂ ends, before relaxing and in one cell of its face, in RbTbSe, Se at 0.4 Å", "Cr ends, before relaxing and in one cell of its face, in Cr₂, Cr₂ at 2.1 Å", "the potential has no spin, and was given Y in place of Tb and V in place of Cr", "in the search, magnetic Cr kept its bulk's structure throughout"], "other_endings": [], "bonding": "shortest distance across 2.57 Å (Cr–Se, the film's atom first); contacts within 1.17 times their covalent radii and 0.7 Å of both atoms' shortest: Cr–Se 12.8 per nm² at 2.57–2.94 Å, Cr–Tb 5.1 per nm² at 2.87–3.33 Å, Cr–Rb 2.6 per nm² at 3.12 Å", "magnetism": ["bulk Cr is antiferromagnetic, with 2.7 µB on Cr, which came lowest from 3 collinear starts in VASP's r²SCAN before it was relaxed, by 293 meV for each magnetic atom; longer and non-collinear orders weren't tried, and the real crystal's may differ", "in our DFT code's spheres, which differ from VASP's, its magnetic atoms nearest the interface have 2.9 to 3.1 µB on Cr, against 3.2 µB on Cr at the bare face; inside the slab they have 2.6 µB on Cr", "Cr's cells are counted as magnetic ones, and its slab's moments needn't cancel", "with spins started as in the bulk, the joined cell has 0.7 µB, and its parts 0.0"], "moments_of_the_structures_atoms_bohr_magnetons": [-0.0, 0.0, 0.0, 0.0, 0.0, 0.0, 0.0, 0.0, 0.0, 0.0, 0.0, 0.0, 0.0, 0.0, 0.0, 0.0, 0.0, 0.0, 0.01, 0.01, 0.04, 0.01, 0.05, 0.02, 3.12, -3.11, 2.62, -2.62, 2.63, -2.64, 2.66, -2.71, 2.64, -2.69, 2.98, -3.1, 3.12, -3.11, 2.62, -2.62, 2.63, -2.63, 2.7, -2.66, 2.77, -2.53, 3.1, -3.06, 3.12, -3.11, 2.62, -2.62, 2.63, -2.63, 2.7, -2.68, 2.77, -2.6, 2.96, -2.93], "structure": {"cell_A": [[4.215, 0.0, 0.0], [0.0, 9.279, 0.0], [0.0, 0.0, 43.2]], "symbols": "Se Rb Tb Se Se Rb Tb Se Se Rb Tb Se Se Rb Tb Se Se Rb Tb Se Se Rb Tb Se Cr Cr Cr Cr Cr Cr Cr Cr Cr Cr Cr Cr Cr Cr Cr Cr Cr Cr Cr Cr Cr Cr Cr Cr Cr Cr Cr Cr Cr Cr Cr Cr Cr Cr Cr Cr", "substrate_atoms": 24, "positions_from_the_learned_potential_A": [[0.0, 2.42, 7.33], [2.11, 8.93, 7.32], [2.11, 4.23, 7.81], [4.21, 6.23, 7.78], [2.11, 4.3, 10.57], [0.0, 1.59, 10.64], [4.21, 6.3, 10.66], [2.11, 8.23, 10.87], [0.0, 6.2, 13.56], [2.11, 3.53, 13.78], [2.11, 8.17, 13.78], [4.22, 0.87, 13.99], [2.11, 8.12, 16.67], [4.22, 5.45, 16.89], [4.22, 0.81, 16.89], [2.11, 2.78, 17.1], [4.21, 0.77, 19.8], [2.1, 7.32, 20.03], [2.11, 2.72, 19.89], [0.0, 4.65, 20.2], [2.11, 2.83, 23.63], [4.17, 0.03, 22.89], [4.2, 4.66, 23.06], [2.1, 6.47, 23.71], [2.04, 6.22, 35.88], [4.15, 7.77, 35.88], [4.15, 6.22, 33.86], [2.04, 7.77, 33.86], [2.04, 6.22, 31.84], [4.15, 7.77, 31.84], [4.15, 6.22, 29.82], [2.04, 7.77, 29.82], [2.04, 6.22, 27.8], [4.15, 7.77, 27.8], [4.15, 6.22, 25.78], [2.04, 7.77, 25.78], [2.04, 0.03, 35.88], [4.15, 1.58, 35.88], [4.15, 0.03, 33.86], [2.04, 1.58, 33.86], [2.04, 0.03, 31.84], [4.15, 1.58, 31.84], [4.15, 0.03, 29.82], [2.04, 1.58, 29.82], [2.04, 0.03, 27.8], [4.15, 1.58, 27.8], [4.15, 0.03, 25.78], [2.04, 1.58, 25.78], [2.04, 3.13, 35.88], [4.15, 4.67, 35.88], [4.15, 3.13, 33.86], [2.04, 4.67, 33.86], [2.04, 3.13, 31.84], [4.15, 4.67, 31.84], [4.15, 3.13, 29.82], [2.04, 4.67, 29.82], [2.04, 3.13, 27.8], [4.15, 4.67, 27.8], [4.15, 3.13, 25.78], [2.04, 4.67, 25.78]], "relaxed_positions_A": [[0.0, 2.42, 7.33], [2.11, 8.93, 7.32], [2.11, 4.23, 7.81], [4.21, 6.23, 7.78], [2.11, 4.3, 10.57], [0.0, 1.59, 10.64], [4.21, 6.3, 10.66], [2.11, 8.23, 10.87], [0.0, 6.2, 13.56], [2.11, 3.53, 13.78], [2.11, 8.17, 13.78], [4.22, 0.87, 13.99], [2.11, 8.12, 16.67], [4.22, 5.45, 16.89], [4.22, 0.81, 16.89], [2.11, 2.78, 17.1], [4.21, 0.68, 19.71], [2.11, 7.28, 20.01], [2.1, 2.65, 19.98], [-0.0, 4.62, 20.3], [2.09, 2.26, 22.81], [4.2, -0.3, 22.8], [4.2, 4.13, 23.18], [2.12, 6.28, 23.72], [2.04, 6.31, 36.05], [4.15, 7.86, 36.05], [4.15, 6.31, 34.03], [2.04, 7.86, 34.03], [2.04, 6.31, 32.01], [4.15, 7.86, 32.01], [4.15, 6.31, 29.92], [2.04, 7.86, 29.92], [2.04, 6.32, 27.83], [4.15, 7.87, 27.85], [4.15, 6.32, 25.69], [2.04, 7.89, 25.78], [2.04, 0.12, 36.05], [4.15, 1.67, 36.05], [4.15, 0.12, 34.03], [2.04, 1.67, 34.03], [2.04, 0.12, 32.01], [4.15, 1.67, 32.01], [4.15, 0.12, 29.93], [2.04, 1.67, 29.93], [2.04, 0.15, 27.85], [4.15, 1.68, 27.85], [4.15, 0.17, 25.88], [2.04, 1.8, 25.52], [2.04, 3.22, 36.05], [4.15, 4.76, 36.05], [4.15, 3.22, 34.03], [2.04, 4.76, 34.03], [2.04, 3.22, 32.01], [4.15, 4.76, 32.01], [4.15, 3.22, 29.94], [2.04, 4.76, 29.93], [2.04, 3.21, 27.88], [4.15, 4.78, 27.87], [4.15, 3.26, 25.92], [2.04, 4.75, 25.79]], "largest_force_eV_per_A": 0.053}, "run_times": ["structure search with the learned potential PET-MAD and D3 (60 atoms): 179 s on 16 vCPUs (AMD EPYC).", "r²SCAN+rVV10 potentials and edges of a bulk crystal in our DFT code (4 atoms): 6 s on 16 vCPUs (AMD EPYC).", "HSE06 band edges of a bulk crystal in our DFT code (4 atoms): 34 s on 16 vCPUs (AMD EPYC).", "r²SCAN+rVV10 relaxation of a slab in our DFT code, 2 runs (24 to 60 atoms): 29 to 891 s each on 16 vCPUs (Intel Xeon).", "r²SCAN+rVV10 single point of a slab in our DFT code, 3 runs (24 to 60 atoms): 53 to 315 s each on 16 vCPUs (Intel Xeon).", "r²SCAN+rVV10 relaxation of a slab in our DFT code (36 atoms): 147 s on 16 vCPUs (Intel Xeon)."]}